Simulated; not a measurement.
{"formula": "EuC2O2N2", "space_group": "R3c", "property": "refractive index and optical absorption", "method": {"name": "r²SCAN by independent particles, moved to HSE06's gap, without excitons, local fields, phonons or spin–orbit coupling", "program": "dft", "known_error": "We have no test on magnets, and in our tests on 54 other crystals with direct gaps over 1.2 eV, it missed the refractive index measured below the gap by 3% on average."}, "notes": ["The onsets share the error of HSE06's gap. In our tests on three rock-salt chalcogenides of divalent europium, HSE06's gap was 1 to 1.5 eV narrower than the measured one, and we have no test on its other compounds.", "Coordinates of k are in the reciprocal axes of the conventional cell.", "The remaining notes are on the crystal's structure and ground state.", "r²SCAN can make the volume of a compound of divalent Eu 5% too small.", "r²SCAN puts europium's filled 4f states too high, so the real gap may be much wider than r²SCAN's.", "r²SCAN can choose the wrong magnetic order, or give one to a crystal that really has none."], "caution": "Some of these results are doubtful; see the notes after them.", "structure": {"cell": {"a": 11.844, "c": 12.371}, "sites": [["Eu", "18b", 0.0036, 0.3584, 0], ["C", "18b", 0.1208, 0.0216, 0.1383], ["C", "18b", 0.1267, 0.0406, 0.8774], ["O", "18b", 0.1395, 0.4262, 0.8114], ["O", "18b", 0.1664, 0.4161, 0.5379], ["N", "18b", 0.0228, 0.1253, 0.637], ["N", "18b", 0.0424, 0.131, 0.379]], "relaxed_in": "r²SCAN", "starting_structure": "a measured one from the Crystallography Open Database"}, "values": {"refractive_index_at_long_wavelengths": 2.09, "electronic_permittivity": 4.38, "refractive_index_at_589_nm": 2.78, "refractive_index_at_589_nm_by_polarisation": {"across c": 2.98, "along c": 2.34}, "birefringence_at_long_wavelengths": 0.373, "birefringence_at_589_nm": 0.63, "abbe_number": null, "onset_of_direct_absorption_at_1_per_μm_eV": 2.17, "onset_above_band_gap_eV": 0.0, "onset_of_direct_absorption_at_10_per_μm_eV": 2.23, "direct_absorption_at_589_nm_per_μm": 0, "efficiency_of_an_ideal_solar_cell_0.5_μm_thick_by_direct_absorption_percent": 19.2}, "ground_state": {"method": "r²SCAN", "program": "dft", "energy_above_hull_meV_per_atom": 1, "magnetic_order": "ferromagnetic"}, "notes_on_the_results": {"notes": ["Every transition is moved up by 1.73 eV, which makes the least direct gap 2.17 eV, as in HSE06. That is also its band gap.", "The transition across r²SCAN's least direct gap, at the zone-boundary point k = (0.5, 0.5, 0), is weak: its Kane energy 2|p|²/m is 0.02 eV, as a mean over polarisations (0.02 across c and 0.00 along c). That is summed over the 6 transitions within about 0.03 eV of the lowest. No transition at that point up to 3.0 eV higher has a mean Kane energy of 1 eV. But absorption is strong just above that gap, so the transition across the least direct gap doesn't describe the edge.", "The polarisations' onsets lie close together: their spread, from where one reaches 1 per μm to where all do, is 0.01 eV.", "Up to 9 eV, the mean ε₂, smoothed by 0.1 eV, has peaks of 7.2 at 2.4 eV, 0.75 at 5.1 eV and 11 at 7.5 eV.", "The mean index doesn't rise from 656 nm to 486, where it is 2.44 and 1.60, so it has no Abbe number.", "Sunlight (AM1.5G) offers 11.2 mA/cm² above the band gap of 2.17 eV, of which a film 500 nm thick on a mirror, with no reflection at its front, absorbs 11.2. With only the radiative loss of a perfect absorber with that gap, a film's efficiency would be 19.2%. That is as uncertain as the absorption near the edge.", "The shift exceeds the gap that it corrects, so the strength of the absorption near the edge is uncertain. Where that absorption is strong, the index is uncertain too, even at long wavelengths. In a magnet one shift for all transitions is crude, and those within an ion's own shell, which colour many such crystals, are missing. Local fields, which are strong in a molecule or a molecular ion, would lower the index most along its bonds, and can halve the birefringence, though they hardly changed a carbonate's. r²SCAN misplaces the f levels of Eu, so the transitions from or to them are unreliable."]}, "run_times": {"this_property": ["HSE06 single point with band energies (42 atoms, 3×3×3 k-mesh, bands at 4 k-points, spin-polarised): 2.3 min on 32 vCPUs (AMD EPYC).", "r²SCAN single point with independent-particle optics (42 atoms, 108 k-points, 347 bands, k·p interpolation between the k-points, spin-polarised): 2.4 min on 16 vCPUs (AMD EPYC).", "r²SCAN single point with independent-particle optics (42 atoms, 108 k-points, 1 k-point for the optics, 120 empty bands, spin-polarised): 2.6 min on 16 vCPUs (AMD EPYC).", "Together these used 2.6 vCPU-hours."]}}